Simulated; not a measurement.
{"formula": "NaMnF3", "space_group": "Pnma", "property": "magnetic ground state among collinear orders", "method": {"name": "r²SCAN+U (U = 1.7 eV on Mn)", "program": "dft", "known_error": "On oxides and halides with a U in our tests, it told rightly whether a magnet has a net moment or is an antiferromagnet in 158 of 184, missed measured ordered moments by 0.3 μB on average, and gave an order to 10 of 11 that really have none. Its competing phases and elements may have used one too. Put on one zero, their energies agreed within 0.13 meV per atom in nine of ten, but about one magnetic run in fifty ended in another state."}, "notes": ["The moments are spins alone, and a site's is that within a sphere whose radius is about 0.4 of its atom's shortest bond.", "In our tests on five chlorides and bromides, the gap in r²SCAN with a U was up to 1.5 eV too narrow. We have tested no fluoride, whose gap may be several eV too narrow."], "caution": "Some of these results are doubtful; see the notes after them.", "values": {"magnetic_order": "antiferromagnetic", "kind_of_order_is_decided_in_this_method": true, "net_moment_μB_per_formula_unit": 0.0, "site_moments_μB": {"Mn": [4.25, -4.25]}, "list_of_orders": [{"order": "the ground state's order (spins opposed in all of the Mn–Mn pairs at 3.98 Å, none at 5.51 Å and none at 5.63 Å)", "energy_meV_per_magnetic_atom": -22}, {"order": "spins opposed in 5/6 of the Mn–Mn pairs at 3.98 Å, none at 5.51 Å and half at 5.63 Å", "energy_meV_per_magnetic_atom": -19.1}, {"order": "spins opposed in 2/3 of the Mn–Mn pairs at 3.98 Å, none at 5.51 Å and all at 5.63 Å", "energy_meV_per_magnetic_atom": -15.7}, {"order": "spins opposed in 2/3 of the Mn–Mn pairs at 3.98 Å, none at 5.51 Å and half at 5.63 Å", "energy_meV_per_magnetic_atom": -14.6}, {"order": "parallel spins", "energy_meV_per_magnetic_atom": 0}]}, "structure": {"cell": {"a": 5.756, "b": 7.968, "c": 5.506}, "sites": [["Na", "4c", 0.0616, 0.25, 0.5182], ["Mn", "4a", 0, 0, 0], ["F", "4c", 0.4428, 0.25, 0.3757], ["F", "8d", 0.1951, 0.5656, 0.3098]], "relaxed_in": "r²SCAN+U (U = 1.7 eV on Mn)", "starting_structure": "a measured one from the Crystallography Open Database"}, "measured": ["The measured magnetic order is antiferromagnetic, in a G-type pattern, at low temperature (quoted by Kc et al., arXiv:1611.00845, 2016).", "A real order can be non-collinear, or repeat over a longer distance than any of the few arrangements that are calculated."], "ground_state": {"method": "r²SCAN+U", "program": "dft", "energy_above_hull_meV_per_atom": 0}, "notes_on_the_results": {"notes": ["By their coarse meshes of k-points, the list's energies can be several meV off.", "Spins are opposed in all of the Mn–Mn pairs at 3.98 Å and in none at 5.51 Å. The spins form alternating (110) layers, 2.3 Å apart. The pairs that F bridges at over 140° are Mn–F–Mn at 3.98 Å (142°), all opposed.", "This is the lowest state found from 17 collinear starts. The list's distances and energies, per Mn, are from rougher runs with fewer k-points, on the structure relaxed from parallel spins. With the full k-points, and relaxed only where that promised a gain, this state lies 22 meV per Mn below parallel spins. Relaxing this order promised next to no gain, so its structure is the one to which the parallel start relaxed. The list leaves out further states, from −14.5 up."]}}